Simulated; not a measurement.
{"formula": "BaLa2S4", "space_group": "I-42d", "property": "piezoelectric response", "method": {"name": "r²SCAN+rVV10, from the Berry phases and stresses of strained cells, the Born charges and the vibrations at Γ, at 0 K, with the response to a field in r²SCAN", "program": "dft", "known_error": "In our tests of r²SCAN on three crystals like wurtzite, d₃₃ was 2 to 20% from the measured one, and a soft crystal's coefficients, or those whose electrons' and atoms' parts largely cancel, can be much further off."}, "notes": ["The coefficients are the independent ones of one domain, in Voigt's notation, with x along a and y in the plane of a and b. e is for a held strain, and d for a free crystal. Both change sign in the inverted crystal.", "The remaining notes are on the crystal's structure and ground state.", "The gap in r²SCAN+rVV10 is typically 20 to 30% too narrow, by our tests."], "structure": {"cell": {"a": 8.939, "c": 8.878}, "sites": [["Ba", "4a", 0, 0, 0], ["La", "8d", 0.3734, 0.25, 0.125], ["S", "16e", 0.0774, 0.1692, 0.3119]], "relaxed_in": "r²SCAN+rVV10", "starting_structure": "a calculated one from the Materials Project"}, "values": {"largest_longitudinal_e_C_per_m2": 0.38, "largest_longitudinal_d_pC_per_N": 6.5, "largest_shear_d_pC_per_N": 11.5, "size_of_hydrostatic_d_pC_per_N": 0.0, "largest_longitudinal_g_mV_m_per_N": 36.1, "largest_thickness_coupling_k2_percent": 0.8, "largest_shear_thickness_coupling_k2_percent": 2.2, "largest_clamped_film_e31f_C_per_m2": 0.45, "largest_harvesting_figure_GPa": 1.1, "e_C_per_m2": {"e14": -0.37, "e36": -0.26}, "d_pC_per_N": {"d14": -11.6, "d36": -10.5}, "elastic_constants_GPa": {"C11": 125, "C12": 40.6, "C13": 33.7, "C33": 132, "C44": 31.8, "C66": 25.0}}, "ground_state": {"method": "r²SCAN+rVV10", "program": "dft", "energy_above_hull_meV_per_atom": 0, "magnetic_order": "none"}, "notes_on_the_results": {"notes": ["The longitudinal e is largest in size along (x, y, z) = (0.58, 0.58, 0.58), at −0.38 C/m². Of that, −0.15 comes from the electrons with the atoms held, and −0.23 from the atoms' shifts, to which the vibration at 195 cm⁻¹ (78% S and 21% La, by kinetic energy) gives −0.13.", "A plate's most nearly longitudinal thickness vibration has a coupling k² of up to 0.8%, with the plate's normal along (x, y, z) = (0.58, 0.58, 0.57). Along it, the static permittivity with the cell held is 19.8, and the stiffness against stretching is 106 GPa. A shear thickness vibration's k² is up to 2.2%, with the normal along the lattice's [110]. Its motion is along (x, y, z) = (0.00, 0.00, 1.00), with an e of 0.37 C/m² in size and a stiffness at zero field of 31.8 GPa. The static permittivity along that normal is 20.9.", "In a film that its substrate holds in the plane, the transverse coefficient e₃₁,f, which is the charge on its faces for a stretch in the plane, is up to 0.45 C/m² in size, with the film's normal along (x, y, z) = (0.40, 0.83, 0.40). With that normal, e₃₁,f is +0.45 C/m² for a stretch along (x, y, z) = (−0.68, −0.03, 0.73), against +0.10 for one across that. Of the +0.45, +0.18 comes from the electrons with the atoms held, and +0.27 from the atoms' shifts. The harvesting figure e₃₁,f²/ε is up to 1.1 GPa, with the normal along (x, y, z) = (0.40, 0.82, 0.41), where the film's relative permittivity is 20.6.", "In size, the largest longitudinal d is 6.5 pC/N, along (x, y, z) = (0.58, 0.58, 0.58). The largest voltage coefficient g of a plate with electrodes on its faces, which is d over the free crystal's permittivity, both along its normal, is 36.1 mV m/N, along (x, y, z) = (0.56, 0.56, 0.60). The largest shear coefficient of any cut is 11.5 pC/N in size, with the field along a, and the shear in the plane normal to the field. The crystal isn't polar, so an equal pressure on all sides gives no polarisation."]}, "run_times": {"this_property": ["r²SCAN+rVV10 finite-difference Γ-point phonons with their ground state (14 atoms, 45 k-points): 93 s on 16 vCPUs (Intel Xeon).", "r²SCAN DFPT permittivity and Born charges with their ground state (14 atoms, 45 k-points, further k-points of its own for the field's response): 20 s on 16 vCPUs (Intel Xeon).", "r²SCAN+rVV10 single point with Berry-phase polarisation, 5 runs (14 atoms, 4×4×4 k-mesh): 21 to 31 s each on 4 vCPUs (Intel Xeon), summing to 2.2 min.", "Together these used 39 vCPU-minutes."]}}